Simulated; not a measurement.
{"formula": "Pd7SnSi2", "space_group": "I4/mmm", "property": "electric field gradients and quadrupole couplings", "method": {"name": "r²SCAN", "program": "our DFT code", "known_error": "In our tests on 74 crystals, 83 quadrupole couplings of various elements lay typically 10% from the measured ones, and within 25% four times in five, though small ones can be far off."}, "notes": ["The gradients are for atoms at rest. Vzz is the tensor's principal value of largest size. A coupling is the size of eQVzz/h, for the isotope's tabulated quadrupole moment Q (Stone, IAEA, INDC(NDS)-0833, 2021). A site's number counts its element's sites in the structure's order.", "Spin–orbit coupling is left out, which can move the gradients at and beside Sn. In our tests it moved some heavy elements' by next to nothing, and Bi's in Bi₂Se₃ by over half."], "caution": "Some of these results are doubtful; see the notes after them.", "structure": {"cell": {"a": 3.975, "c": 19.686}, "sites": [["Pd", "2a", 0, 0, 0], ["Pd", "4d", 0, 0.5, 0.25], ["Pd", "8g", 0, 0.5, 0.105], ["Sn", "2b", 0, 0, 0.5], ["Si", "4e", 0, 0, 0.1747]], "relaxed_in": "r²SCAN", "starting_structure": "a calculated one from the Alexandria database"}, "values": {"sites": {"Pd1": {"Vzz_1e21_V_per_m2": -6.8, "asymmetry": 0.0, "Vzz_axis": "along c", "isotope": "105Pd", "quadrupole_coupling_size_MHz": 109, "highest_NQR_line_MHz": 32.6}, "Pd2": {"Vzz_1e21_V_per_m2": -0.75, "asymmetry": 0.0, "Vzz_axis": "along c", "isotope": "105Pd", "quadrupole_coupling_size_MHz": 12.0, "highest_NQR_line_MHz": 3.6}, "Pd3": {"Vzz_1e21_V_per_m2": -2.46, "asymmetry": 0.01, "Vzz_axis": "at right angles to c", "isotope": "105Pd", "quadrupole_coupling_size_MHz": 39.3, "highest_NQR_line_MHz": 11.8}, "Sn": {"Vzz_1e21_V_per_m2": -0.86, "asymmetry": 0.0}, "Si": {"Vzz_1e21_V_per_m2": -0.25, "asymmetry": 0.0}}}, "ground_state": {"method": "r²SCAN", "program": "our DFT code", "energy_above_hull_meV_per_atom": 17, "magnetic_order": "none"}, "notes_on_the_results": {"notes": ["At Pd2, a coarser mesh of k-points changes the gradient by 5%.", "By Löwdin's projections, Pd1's d orbitals hold 9.41 electrons, and dxy + dx²−y² − (dxz + dyz)/2 − dz² is −0.06, with z along the axis of Vzz; Pd2's d orbitals hold 9.28 electrons, and dxy + dx²−y² − (dxz + dyz)/2 − dz² is 0.00, with z along the axis of Vzz; Pd3's d orbitals hold 9.32 electrons, and dxy + dx²−y² − (dxz + dyz)/2 − dz² is +0.09, with z along the axis of Vzz. These counts move charge from anions to cations, so they compare only between sites with like neighbours, and to about 0.03 electron. A positive imbalance makes Vzz more positive, but uneven p orbitals, which aren't counted, often outweigh it.", "The gradient at Pd1, Pd2 and Pd3 is what is left of large parts that cancel. In our repeats of gradients over 0.3 × 10²¹ V/m² that passed our other checks, our DFT code's and VASP's sizes differed by over a quarter at 3 of 36 sites of Pd and 12 of 55 of Pt.", "At Sn and Si, a coarser mesh of k-points may change the gradient by up to a quarter, or by 0.04 × 10²¹ V/m² where it is small."]}, "run_times": {"this_property": ["Our DFT code, r²SCAN single point with electric field gradients, 2 runs (10 atoms): 7 s (1,600 k-points) and 16 s (2,700 k-points) on 16 vCPUs (AMD EPYC).", "Our DFT code, r²SCAN single point (10 atoms, 675 k-points): 26 s on 4 vCPUs (AMD EPYC).", "Together these used 7.9 vCPU-minutes."]}}